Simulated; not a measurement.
{"formula": "YbIr3B2", "space_group": "P6/mmm", "property": "orbital make-up of the electronic states", "method": {"name": "r²SCAN, with Löwdin's projections of the states", "program": "our DFT code", "known_error": "In our tests on 61 crystals, our DFT code and VASP agreed within 0.05 eV on a centre and 1 point on a share nine times in ten, but another choice of orbitals often changes a share by 10 to 60% of itself, and typically moves a centre by 0.1 eV, or by 0.3 for an early metal's d and 0.7 for a metal's p."}, "notes": ["Our DFT code projects the states on free atoms' orbitals, made orthogonal by Löwdin's method, and our own script averages over energy, so counts and shares are approximate.", "A shell's centre is the mean energy of the middle 80% of its filled states, over all its element's atoms, and its marks are the means around their 10% and 90% points. Its count includes its share of the bonds, so a formally empty shell has one too.", "Energies are from the Fermi level, and states are counted down to −12 eV, or −17 for Yb 5d and B 2p. A shell may have gaps between its marks, so its centre is a mean and needn't be a level. Weight in a distant band can pull a mark far out, and the centre too.", "Densities of states are of both spins, and are converged to about 5%, except beside narrow peaks and in dips. Those at the Fermi level are averaged over about 0.1 eV, so beside a steep edge they take in its tail.", "The rest of the states lies in shells that aren't named, such as most elements' outer s, or in no orbital, as between the atoms. Most metals' empty p shells aren't projected on, so their neighbours' counts and shares take in part of that weight.", "The d shell of Yb is wide enough to take in part of the neighbours' states, so its weight in the filled states and at the Fermi level can be too high.", "These states are calculated without spin–orbit coupling, which would split Ir 5d and Yb 4f.", "The remaining notes are on the crystal's structure and ground state.", "r²SCAN binds trivalent Yb too weakly, by about 0.6 eV for each Yb atom beyond its usual error, and divalent YbCl₂ by 0.4, in our tests against measurement. It also puts Yb's filled 4f levels too high, which narrows the gap of a compound of divalent Yb or closes it."], "caution": "The crystal's structure or ground state is in some doubt; see the notes after the results.", "values": {"filled_shells": {"Yb 5d": {"electrons_per_atom": 1.9, "centre_eV": -4.03, "lower_mark_eV": -9.7, "upper_mark_eV": -1.0}, "Yb 4f": {"electrons_per_atom": 13.6, "centre_eV": -0.56, "lower_mark_eV": -1.0, "upper_mark_eV": -0.2}, "Ir 5d": {"electrons_per_atom": 7.8, "centre_eV": -3.92, "lower_mark_eV": -7.3, "upper_mark_eV": -1.6}, "B 2p": {"electrons_per_atom": 2.5, "centre_eV": -5.45, "lower_mark_eV": -8.3, "upper_mark_eV": -2.0}}, "states_at_the_fermi_level_per_eV_per_atom": null, "mean_states_per_eV_per_atom_in_ranges_from_the_fermi_level": {"−1.5 to 0 eV": 1.77, "−0.3 to 0 eV": 1.19, "0 to 0.3 eV": 0.37, "0 to 1.5 eV": 0.38}, "shares_at_the_fermi_level_percent": {"Yb 4f": 77, "Ir 5d": 12, "Yb 5d": 5, "B 2p": 3, "the rest": 3}, "states_at_the_fermi_level_per_eV_per_atom_of_its_element": null}, "structure": {"cell": {"a": 5.589, "c": 2.934}, "sites": [["Yb", "1a", 0, 0, 0], ["Ir", "3g", 0.5, 0, 0.5], ["B", "2c", "1/3", "2/3", 0]], "relaxed_in": "r²SCAN", "starting_structure": "a calculated one from the Materials Project"}, "ground_state": {"method": "r²SCAN", "program": "our DFT code", "energy_above_hull_meV_per_atom": 0, "magnetic_order": "antiferromagnetic", "kind_of_order_is_decided_in_this_method": false}, "notes_on_the_results": {"notes": ["No value is given for the states at the Fermi level, since the states vary too steeply with energy there for an average to describe them.", "Within 1.5 eV of the Fermi level the density of states, per eV and atom and averaged over about 0.1 eV, is highest (3.72) at −0.45 eV. It stays above half of that from −0.88 to −0.28 eV. Within 1.5 eV of the Fermi level it is lowest (0.21) at +0.35 eV.", "The remaining notes are on the crystal's structure and ground state.", "The magnetic order is undecided, since the lowest states are too close to rank with confidence. DFT often gives a metal weak moments that the real one lacks, so this one's may not be real."]}, "run_times": {"this_property": ["Our DFT code, r²SCAN single point with density of states (12 atoms, 336 k-points, 1,848-point k-mesh for the density of states, spin-polarised): 89 s on 16 vCPUs (AMD EPYC)."]}}